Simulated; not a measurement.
{"formula": "BaAg5Sn7", "space_group": "Imm2", "property": "Bader charges", "method": {"name": "r²SCAN, with Bader's analysis of the density", "program": "our DFT code", "known_error": "In our tests on over 100 crystals, our DFT code's and VASP's mean charges of an element differed by 0.01 e in the median, and by about 0.3 e at most, in perchlorates, where our DFT code's match a calculation with all the electrons."}, "notes": ["Sites are numbered by element in the order of the structure's list, and are given only where an element's atoms differ by 0.05 e or more.", "A Bader charge is not an oxidation state: in a salt it's usually smaller, and in an alloy it also counts how the atoms share the space.", "Our own script averages the atoms' charges, and gives any maximum of the density on a bond between two like atoms of a non-metal or metalloid to those atoms.", "Electrons between the atoms, as in an electride, count as an atom's unless the density has a maximum there.", "The values leave out spin–orbit coupling.", "The remaining notes are on the crystal's structure and ground state.", "r²SCAN puts grey tin, the reference for Sn, about 0.1 eV per atom too far below white tin, the metal (against the real difference in Mehl et al., arXiv:2010.07168). So a metal's formation energy can be about 0.1 eV too high for each Sn atom, as our fit to measured intermetallics also finds, with a wide scatter. That changes its energy above the hull only where elemental Sn is a competing phase."], "values": {"mean_charges_e": {"Ba": 1.21, "Ag": -0.21, "Sn": -0.03}, "charges_of_unlike_sites_e": {"Sn1": -0.06, "Sn2": 0.01, "Sn3": -0.04, "Sn4": -0.11, "Sn5": 0.07}, "mean_basin_volumes_Å3": {"Ba": 27.1, "Ag": 20.8, "Sn": 26.4}}, "structure": {"cell": {"a": 5.928, "b": 10.83, "c": 9.844}, "sites": [["Ba", "2a", 0, 0, 0], ["Ag", "2b", 0, 0.5, 0.2621], ["Ag", "8e", 0.2469, 0.2352, 0.7418], ["Sn", "2a", 0, 0, 0.3518], ["Sn", "2a", 0, 0, 0.6491], ["Sn", "2b", 0, 0.5, 0.7299], ["Sn", "4d", 0, 0.3037, 0.4884], ["Sn", "4d", 0, 0.3407, -0.0043]], "relaxed_in": "r²SCAN", "starting_structure": "a calculated one from the Alexandria database"}, "ground_state": {"method": "r²SCAN", "program": "our DFT code", "energy_above_hull_meV_per_atom": 127, "magnetic_order": "none"}, "run_times": {"this_property": ["Our DFT code, r²SCAN single point with Bader charges (13 atoms, 320 k-points): 59 s on 16 vCPUs (Intel Xeon)."]}}